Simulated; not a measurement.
{"material": "Zn(0001) on Sr-ended SrMoO₃(001) (cubic perovskite structure)", "family": "metal films on metallic oxides", "design": {"metal": "Zn(0001)", "substrate": "SrMoO3(001):Sr"}, "interface": "Zn(0001) on Sr-ended SrMoO₃(001) (cubic perovskite structure)", "metal_structure": "hcp", "model": "A clean film on a clean face, at 0 K. It is strained to a common cell with at least six of its atoms to a layer, and never to a smaller one or a multiple of that, even where the two lattices match, so it usually meets the face at many different sites. The work of adhesion is the work to part them, or twice the metal's surface energy if that is less. The contact angle follows from it by the Young–Dupré equation.", "method": "r²SCAN+rVV10 with PAW at 450 eV, in the DFT code. The learned potential PET-MAD searched for the face's reconstruction and the film's placing, and DFT relaxed the lowest that it found, with the ceramic's lower half held and the film's outer layers rigid. There is no dipole correction. Each material's crystal and surface energy, and an insulator's band edges, were calculated once beforehand, and aren't among this design's timed runs.", "check_against_measurements": {"summary": "No measurement of wetting was found for these crystals, so the values are unchecked. On insulating oxides and halides, the same method's changes were 0.73 J/m² off, against 0.84 for predicting none.", "properties": {}}, "warnings": ["This face's ending names its highest atoms, or an ionic crystal's highest cation, which needn't make up its whole outer plane."], "caution": "Some of these results are doubtful; see the notes after them.", "work_of_adhesion_J_per_m2": 0.96, "work_to_part_J_per_m2": 0.96, "work_to_part_before_sides_relax_J_per_m2": 1.29, "work_to_part_by_PET_MAD_J_per_m2": 0.77, "given_back_as_sides_relax_J_per_m2": {"film": 0.17, "ceramic": 0.16}, "contact_angle_degrees": 49, "metal_surface_energy_J_per_m2": 0.58, "ceramic_surface_energy_mean_of_both_faces_J_per_m2": 1.56, "first_layer_above_highest_ceramic_atom_angstrom": 2.9, "first_layer_to_nearest_ceramic_atom": {"Zn–Sr": {"least_angstrom": 3.24, "mean_angstrom": 3.46, "film_atoms": 15, "film_atoms_near_the_least": 12, "near_means_within_angstrom": 0.35}, "Zn–O": {"least_angstrom": 2.16, "mean_angstrom": 3.38, "film_atoms": 15, "film_atoms_near_the_least": 2, "near_means_within_angstrom": 0.35}, "Zn–Mo": {"least_angstrom": 4.17, "mean_angstrom": 5.18, "film_atoms": 15, "film_atoms_near_the_least": 2, "near_means_within_angstrom": 0.35}}, "in_the_top_angstrom_of_a_cell_of_the_bare_face": "1 O and 1 Sr", "area_angstrom2": 94.1, "film_principal_strains": [0.0484, 0.0088], "angle_as_laid_between_film_shortest_in_plane_bond_and_face_shortest_repeat_degrees": 0.0, "k_mesh": [4, 2, 1], "crystals": ["SrMoO₃ is indexed in Pm-3m, with a = 3.961 Å, as DFT relaxed it. It started from the Materials Project's entry mp-18747, which PET-MAD relaxed first."], "structure_relaxed_by_PET_MAD": {"cell_angstrom": [[-7.922, 0.0, 0.0], [-3.961, -11.883, 0.0], [0.0, 0.0, 30.871]], "elements": ["Sr", "Sr", "Sr", "Sr", "Sr", "Sr", "O", "O", "O", "O", "O", "O", "Mo", "Mo", "Mo", "Mo", "Mo", "Mo", "O", "O", "O", "O", "O", "O", "O", "O", "O", "O", "O", "O", "Sr", "Sr", "Sr", "Sr", "Sr", "Sr", "O", "O", "O", "O", "O", "O", "Mo", "Mo", "Mo", "Mo", "Mo", "Mo", "O", "O", "O", "O", "O", "O", "O", "O", "O", "O", "O", "O", "Sr", "Sr", "Sr", "Sr", "Sr", "Sr", "O", "O", "O", "O", "O", "O", "Mo", "Mo", "Mo", "Mo", "Mo", "Mo", "O", "O", "O", "O", "O", "O", "O", "O", "O", "O", "O", "O", "Zn", "Zn", "Zn", "Zn", "Zn", "Zn", "Zn", "Zn", "Zn", "Zn", "Zn", "Zn", "Zn", "Zn", "Zn", "Zn", "Zn", "Zn", "Zn", "Zn", "Zn", "Zn", "Zn", "Zn", "Zn", "Zn", "Zn", "Zn", "Zn", "Zn", "Zn", "Zn", "Zn", "Zn", "Zn", "Zn", "Zn", "Zn", "Zn", "Zn", "Zn", "Zn", "Zn", "Zn", "Zn", "Zn", "Zn", "Zn", "Zn", "Zn", "Zn", "Zn", "Zn", "Zn", "Zn", "Zn", "Zn", "Zn", "Zn", "Zn"], "positions_angstrom": [[-5.962, -9.935, 15.306], [-6.024, -5.943, 15.372], [-9.892, -9.945, 15.318], [-9.841, -5.957, 15.381], [-1.977, -1.951, 15.322], [-5.968, -1.979, 15.313], [-7.932, -7.888, 15.316], [-7.905, -3.998, 15.318], [-3.925, -8.07, 15.447], [-3.954, -3.81, 15.448], [-7.903, -11.86, 15.291], [-3.967, -11.894, 15.289], [-7.921, -7.92, 13.4], [-7.922, -3.964, 13.402], [-3.956, -7.92, 13.443], [-3.957, -3.964, 13.445], [-3.96, -0.005, 13.38], [0.001, 0.003, 13.38], [-5.932, -7.916, 13.422], [-5.933, -3.964, 13.407], [-9.904, -7.92, 13.393], [-1.982, -3.961, 13.415], [-1.978, 0.001, 13.347], [-5.939, 0.002, 13.364], [-7.916, -9.9, 13.366], [-7.919, -5.943, 13.358], [-3.958, -9.899, 13.349], [-3.953, -5.942, 13.535], [-3.958, -1.986, 13.356], [-7.917, -1.985, 13.37], [-5.94, -9.894, 11.375], [-5.936, -5.944, 11.386], [-9.91, -9.895, 11.376], [-1.992, -5.945, 11.386], [-1.989, -1.994, 11.377], [-5.94, -1.995, 11.377], [-7.914, -7.922, 11.402], [-7.923, -3.956, 11.404], [-3.966, -7.877, 11.426], [-3.958, -4.001, 11.426], [-3.964, 0.002, 11.395], [0.005, -0.002, 11.395], [-7.922, -7.922, 9.437], [-7.922, -3.961, 9.437], [-3.961, -7.922, 9.437], [-3.961, -3.961, 9.437], [-3.961, 0.0, 9.437], [0.0, 0.0, 9.437], [-5.941, -7.922, 9.437], [-5.941, -3.961, 9.437], [-9.902, -7.922, 9.437], [-1.98, -3.961, 9.437], [-1.98, 0.0, 9.437], [-5.941, 0.0, 9.437], [-7.922, -9.902, 9.437], [-7.922, -5.941, 9.437], [-3.961, -9.902, 9.437], [-3.961, -5.941, 9.437], [-3.961, -1.98, 9.437], [-7.922, -1.98, 9.437], [-5.941, -9.902, 7.331], [-5.941, -5.942, 7.331], [-9.902, -9.902, 7.331], [-9.902, -5.942, 7.331], [-1.98, -1.981, 7.331], [-5.941, -1.981, 7.331], [-7.921, -7.922, 7.475], [-7.921, -3.961, 7.475], [-3.96, -7.922, 7.475], [-3.96, -3.961, 7.475], [-3.96, -0.0, 7.475], [-7.921, -0.0, 7.475], [-7.921, -7.922, 5.55], [-7.921, -3.961, 5.55], [-3.96, -7.922, 5.55], [-3.96, -3.961, 5.55], [-3.96, -0.0, 5.55], [-7.921, -0.0, 5.55], [-5.941, -7.922, 5.5], [-5.941, -3.962, 5.5], [-9.902, -7.922, 5.5], [-1.98, -3.962, 5.5], [-1.98, -0.001, 5.5], [-5.941, -0.001, 5.5], [-7.922, -9.903, 5.501], [-7.922, -5.942, 5.501], [-3.961, -9.903, 5.501], [-3.961, -5.942, 5.501], [-3.96, -1.981, 5.501], [-7.922, -1.981, 5.501], [-19.745, -13.136, 18.401], [-14.471, -13.12, 18.498], [-13.212, -15.505, 18.397], [-17.081, -13.138, 18.472], [-15.808, -15.589, 17.585], [-14.493, -17.859, 18.544], [-18.387, -15.506, 18.411], [-17.088, -17.856, 18.528], [-15.807, -20.071, 17.563], [-19.754, -17.859, 18.471], [-18.382, -20.212, 18.402], [-17.079, -22.588, 18.471], [-21.135, -20.217, 18.398], [-19.742, -22.58, 18.387], [-22.392, -22.61, 18.497], [-13.133, -12.342, 20.741], [-15.784, -12.342, 20.695], [-14.48, -14.73, 20.73], [-18.426, -12.352, 20.74], [-17.088, -14.733, 20.728], [-15.788, -17.067, 20.726], [-19.746, -14.722, 20.691], [-18.419, -17.079, 20.739], [-17.087, -19.483, 20.729], [-21.074, -17.075, 20.74], [-19.745, -19.477, 20.681], [-18.412, -21.83, 20.728], [-14.479, -19.481, 20.738], [-21.071, -21.829, 20.732], [-15.781, -21.801, 20.71], [-19.744, -13.103, 23.001], [-14.463, -13.103, 23.001], [-13.143, -15.479, 23.001], [-17.104, -13.103, 23.001], [-15.783, -15.479, 23.001], [-14.463, -17.856, 23.001], [-18.424, -15.479, 23.001], [-17.104, -17.856, 23.001], [-15.783, -20.232, 23.001], [-19.744, -17.856, 23.001], [-18.424, -20.232, 23.001], [-17.104, -22.609, 23.001], [-21.064, -20.232, 23.001], [-19.744, -22.609, 23.001], [-22.385, -22.609, 23.001], [-13.142, -12.311, 25.371], [-15.783, -12.311, 25.371], [-14.463, -14.687, 25.371], [-18.424, -12.311, 25.371], [-17.104, -14.687, 25.371], [-15.783, -17.064, 25.371], [-19.744, -14.687, 25.371], [-18.424, -17.064, 25.371], [-17.104, -19.44, 25.371], [-21.064, -17.064, 25.371], [-19.744, -19.44, 25.371], [-18.424, -21.817, 25.371], [-14.463, -19.44, 25.371], [-21.064, -21.817, 25.371], [-15.783, -21.817, 25.371]]}, "structure_relaxed_by_DFT": {"cell_angstrom": [[-7.922, 0.0, 0.0], [-3.961, -11.883, 0.0], [0.0, 0.0, 30.871]], "elements": ["Sr", "Sr", "Sr", "Sr", "Sr", "Sr", "O", "O", "O", "O", "O", "O", "Mo", "Mo", "Mo", "Mo", "Mo", "Mo", "O", "O", "O", "O", "O", "O", "O", "O", "O", "O", "O", "O", "Sr", "Sr", "Sr", "Sr", "Sr", "Sr", "O", "O", "O", "O", "O", "O", "Mo", "Mo", "Mo", "Mo", "Mo", "Mo", "O", "O", "O", "O", "O", "O", "O", "O", "O", "O", "O", "O", "Sr", "Sr", "Sr", "Sr", "Sr", "Sr", "O", "O", "O", "O", "O", "O", "Mo", "Mo", "Mo", "Mo", "Mo", "Mo", "O", "O", "O", "O", "O", "O", "O", "O", "O", "O", "O", "O", "Zn", "Zn", "Zn", "Zn", "Zn", "Zn", "Zn", "Zn", "Zn", "Zn", "Zn", "Zn", "Zn", "Zn", "Zn", "Zn", "Zn", "Zn", "Zn", "Zn", "Zn", "Zn", "Zn", "Zn", "Zn", "Zn", "Zn", "Zn", "Zn", "Zn", "Zn", "Zn", "Zn", "Zn", "Zn", "Zn", "Zn", "Zn", "Zn", "Zn", "Zn", "Zn", "Zn", "Zn", "Zn", "Zn", "Zn", "Zn", "Zn", "Zn", "Zn", "Zn", "Zn", "Zn", "Zn", "Zn", "Zn", "Zn", "Zn", "Zn"], "positions_angstrom": [[-5.947, -9.93, 15.318], [-5.998, -5.939, 15.363], [-9.876, -9.925, 15.314], [-9.824, -5.942, 15.358], [-1.961, -1.945, 15.319], [-5.952, -1.96, 15.321], [-7.924, -7.879, 15.314], [-7.907, -4.006, 15.314], [-3.944, -8.042, 15.435], [-3.961, -3.821, 15.434], [-7.905, -11.868, 15.295], [-3.971, -11.898, 15.296], [-7.917, -7.92, 13.393], [-7.917, -3.963, 13.394], [-3.956, -7.92, 13.423], [-3.956, -3.96, 13.424], [-3.958, -0.0, 13.379], [0.004, 0.002, 13.381], [-5.934, -7.918, 13.384], [-5.934, -3.964, 13.376], [-9.9, -7.92, 13.374], [-1.978, -3.962, 13.384], [-1.977, -0.0, 13.329], [-5.938, 0.001, 13.347], [-7.916, -9.898, 13.354], [-7.918, -5.941, 13.336], [-3.957, -9.903, 13.339], [-3.955, -5.94, 13.484], [-3.957, -1.978, 13.333], [-7.917, -1.984, 13.354], [-5.935, -9.894, 11.39], [-5.933, -5.94, 11.399], [-9.904, -9.893, 11.388], [-1.984, -5.941, 11.399], [-1.982, -1.988, 11.39], [-5.935, -1.988, 11.39], [-7.918, -7.926, 11.38], [-7.922, -3.957, 11.38], [-3.961, -7.889, 11.4], [-3.958, -3.994, 11.4], [-3.964, 0.004, 11.376], [0.006, -0.004, 11.376], [-7.922, -7.922, 9.437], [-7.922, -3.961, 9.437], [-3.961, -7.922, 9.437], [-3.961, -3.961, 9.437], [-3.961, 0.0, 9.437], [0.0, 0.0, 9.437], [-5.941, -7.922, 9.437], [-5.941, -3.961, 9.437], [-9.902, -7.922, 9.437], [-1.98, -3.961, 9.437], [-1.98, 0.0, 9.437], [-5.941, 0.0, 9.437], [-7.922, -9.902, 9.437], [-7.922, -5.941, 9.437], [-3.961, -9.902, 9.437], [-3.961, -5.941, 9.437], [-3.961, -1.98, 9.437], [-7.922, -1.98, 9.437], [-5.941, -9.902, 7.331], [-5.941, -5.942, 7.331], [-9.902, -9.902, 7.331], [-9.902, -5.942, 7.331], [-1.98, -1.981, 7.331], [-5.941, -1.981, 7.331], [-7.921, -7.922, 7.475], [-7.921, -3.961, 7.475], [-3.96, -7.922, 7.475], [-3.96, -3.961, 7.475], [-3.96, -0.0, 7.475], [-7.921, -0.0, 7.475], [-7.921, -7.922, 5.55], [-7.921, -3.961, 5.55], [-3.96, -7.922, 5.55], [-3.96, -3.961, 5.55], [-3.96, -0.0, 5.55], [-7.921, -0.0, 5.55], [-5.941, -7.922, 5.5], [-5.941, -3.962, 5.5], [-9.902, -7.922, 5.5], [-1.98, -3.962, 5.5], [-1.98, -0.001, 5.5], [-5.941, -0.001, 5.5], [-7.922, -9.903, 5.501], [-7.922, -5.942, 5.501], [-3.961, -9.903, 5.501], [-3.961, -5.942, 5.501], [-3.96, -1.981, 5.501], [-7.922, -1.981, 5.501], [-19.753, -13.1, 18.396], [-14.487, -13.124, 18.488], [-13.199, -15.489, 18.388], [-17.092, -13.13, 18.476], [-15.808, -15.585, 17.595], [-14.5, -17.839, 18.517], [-18.395, -15.488, 18.4], [-17.089, -17.843, 18.517], [-15.804, -20.064, 17.586], [-19.758, -17.844, 18.473], [-18.395, -20.198, 18.401], [-17.084, -22.562, 18.481], [-21.117, -20.198, 18.386], [-19.752, -22.585, 18.412], [-22.414, -22.563, 18.482], [-13.139, -12.334, 20.71], [-15.789, -12.334, 20.703], [-14.487, -14.726, 20.692], [-18.434, -12.336, 20.708], [-17.088, -14.726, 20.693], [-15.789, -17.071, 20.725], [-19.749, -14.707, 20.663], [-18.425, -17.069, 20.708], [-17.092, -19.47, 20.702], [-21.074, -17.068, 20.707], [-19.75, -19.456, 20.673], [-18.425, -21.815, 20.69], [-14.488, -19.468, 20.696], [-21.072, -21.817, 20.69], [-15.787, -21.8, 20.708], [-19.748, -13.115, 22.932], [-14.466, -13.115, 22.932], [-13.146, -15.492, 22.932], [-17.107, -13.115, 22.932], [-15.786, -15.492, 22.932], [-14.466, -17.868, 22.932], [-18.427, -15.492, 22.932], [-17.107, -17.868, 22.932], [-15.786, -20.245, 22.932], [-19.748, -17.868, 22.932], [-18.427, -20.245, 22.932], [-17.107, -22.622, 22.932], [-21.068, -20.245, 22.932], [-19.748, -22.622, 22.932], [-22.388, -22.622, 22.932], [-13.146, -12.323, 25.303], [-15.786, -12.323, 25.303], [-14.466, -14.7, 25.303], [-18.427, -12.323, 25.303], [-17.107, -14.7, 25.303], [-15.786, -17.076, 25.303], [-19.747, -14.7, 25.303], [-18.427, -17.076, 25.303], [-17.107, -19.453, 25.303], [-21.068, -17.076, 25.303], [-19.747, -19.453, 25.303], [-18.427, -21.829, 25.303], [-14.466, -19.453, 25.303], [-21.068, -21.829, 25.303], [-15.786, -21.829, 25.303]]}, "notes_on_the_results": {"known_limit": "The work to part is the strained film's, while the metal's surface energy is the unstrained one. The contact angle, the cap on the work of adhesion and any interface energy therefore mix the two, and may be biased where the strain changes the film's area by over 5%, as it does in this cell. The size of that bias wasn't calculated. There is no Hubbard U, and no spin unless the metal is a magnet, so the oxide's metal ions at the cut face may be poorly described. "}, "run_times": ["search of a film's placings with PET-MAD (150 atoms): 139 s on 16 vCPUs (AMD EPYC).", "r²SCAN+rVV10 relaxation of a slab, 5 runs (60 to 150 atoms): 47 to 375 s each on 16 vCPUs (AMD EPYC)."]}